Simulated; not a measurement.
{"formula": "Tl3RhPa2Se6", "space_group": "C2/m", "property": "electric field gradients and quadrupole couplings", "method": {"name": "r²SCAN+rVV10", "program": "dft", "known_error": "In our tests on 74 crystals, none a known magnet or with a U, 83 quadrupole couplings lay typically 10% from the measured ones, but small ones can be far off, and in four salts with nearly degenerate d orbitals Fe's Mössbauer splittings were mostly 1.6 to 3 times too large."}, "notes": ["The gradients are for atoms at rest. Vzz is the tensor's principal value of largest size. A site's number counts its element's sites in the structure's order.", "Spin–orbit coupling is left out, which can move the gradients at and beside Tl and Pa. In our tests it moved some heavy elements' by next to nothing, and Bi's in Bi₂Se₃ by over half.", "We haven't compared a gradient at Tl1 and Tl2 with measurement, so the known error doesn't cover it.", "The gradients are those of the magnetic state, whose order, uneven filling of the orbitals or slight distortion can give a site a gradient or an asymmetry that the structure's symmetry forbids. Where it makes a site's atoms differ, the largest is given.", "The remaining notes are on the crystal's structure and ground state.", "Few compounds of Pa have been made, so a missing competing phase is likelier than usual.", "A partly filled 5f shell has several states in r²SCAN, and a calculation can end in one that is up to 0.1 eV per atom above the lowest, with another gap and another ranking of the magnetic orders.", "r²SCAN puts the filled 5f levels of protactinium too high and the empty ones too low, which can close a gap, and then makes its magnetic order unreliable.", "r²SCAN+rVV10 can give a metal moments that are too large, or that the real one lacks, and can choose the wrong order."], "caution": "Some of these results are doubtful; see the notes after them.", "structure": {"cell": {"a": 17.645, "b": 3.955, "c": 8.876, "beta": 100.77}, "sites": [["Tl", "2a", 0, 0, 0], ["Tl", "4i", 0.3417, 0, 0.9121], ["Rh", "2c", 0, 0, 0.5], ["Pa", "4i", 0.3587, 0, 0.429], ["Se", "4i", 0.1731, 0, 0.8089], ["Se", "4i", 0.1866, 0, 0.3682], ["Se", "4i", 0.4946, 0, 0.6819]], "relaxed_in": "r²SCAN+rVV10", "starting_structure": "a calculated one from the Alexandria database"}, "values": {"sites": {"Tl1": {"Vzz_1e21_V_per_m2": -10.6, "asymmetry": 0.27}, "Tl2": {"Vzz_1e21_V_per_m2": -14.3, "asymmetry": 0.17}, "Rh": {"Vzz_1e21_V_per_m2": 5.82, "asymmetry": 0.17, "Vzz_axis": "at 90° to its shortest bond (to Se)"}, "Pa": {"Vzz_1e21_V_per_m2": null}, "Se1": {"Vzz_1e21_V_per_m2": 4.87, "asymmetry": 0.87}, "Se2": {"Vzz_1e21_V_per_m2": 2.81, "asymmetry": 0.08}, "Se3": {"Vzz_1e21_V_per_m2": -16.6, "asymmetry": 0.81}}}, "ground_state": {"method": "r²SCAN+rVV10", "program": "dft", "energy_above_hull_meV_per_atom": 24, "magnetic_order": "ferromagnetic", "kind_of_order_is_decided_in_this_method": false}, "notes_on_the_results": {"notes": ["In 10²¹ V/m², Vzz comes out as +15.4 (asymmetry 0.21) at Pa. That isn't given as a value, since the f shell may be partly filled, and this calculation can't be relied on for which of its orbitals are filled.", "By Löwdin's projections, Rh's d orbitals hold 8.30 electrons, and dxy + dx²−y² − (dxz + dyz)/2 − dz² is −0.32, with z along the axis of Vzz. These counts move charge from anions to cations, so they compare only between sites with like neighbours, and to about 0.03 electron. A positive imbalance makes Vzz more positive, but uneven p orbitals, which aren't counted, often outweigh it.", "At Tl1, Tl2, Se1, Se2 and Se3, a coarser mesh of k-points may change the gradient by up to a quarter, or by 0.04 × 10²¹ V/m² where it is small.", "Where the asymmetry is near 1, Vzz's sign and axis say little.", "The remaining notes are on the crystal's structure and ground state.", "The ground state's moments on protactinium are the spins alone, without the orbital moments that spin–orbit coupling brings. The real moments on protactinium, and their order, may be quite different, or they may vanish.", "The magnetic order is undecided, since the lowest states are too close to rank with confidence.", "Spin–orbit coupling takes the ground state's density of states at the Fermi level from 0.38 to 0.47 per eV per atom."]}, "run_times": {"this_property": ["r²SCAN+rVV10 single point with electric field gradients, 2 runs (12 atoms, spin-polarised): 2.0 min (360 k-points) and 4.4 min (648 k-points) on 16 vCPUs (Intel Xeon).", "r²SCAN+rVV10 single point (12 atoms, 392 k-points, spin-polarised): 1.8 min on 16 vCPUs (Intel Xeon).", "Together these used 2.2 vCPU-hours."]}}